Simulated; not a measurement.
{"formula": "CeIrI", "space_group": "P-3m1", "property": "band gap", "method": {"name": "HSE06, without phonons or spin–orbit coupling", "program": "dft", "known_error": "In our tests HSE06 left no gap in two magnets that are measured to have one of about 1 eV or more."}, "notes": ["The calculation keeps the crystal's symmetry, so it could miss a gap that needs orbitals or charges to order, or atoms to pair.", "The remaining notes are on the crystal's structure and ground state.", "r²SCAN leaves the 4f electron of trivalent Ce at the Fermi level, which can make an insulator a metal. A partly filled 4f shell has several states in r²SCAN, and a calculation can end in one that is up to 0.1 eV per atom above the lowest.", "Without a U, r²SCAN+rVV10 can turn an insulating oxide or halide with moments into a metal.", "r²SCAN+rVV10 can give a metal moments that are too large, or that the real one lacks, and can choose the wrong order."], "caution": "The crystal's structure or ground state is in some doubt; see the notes after the results.", "structure": {"cell": {"a": 4.338, "c": 11.415}, "sites": [["Ce", "2c", 0, 0, 0.1644], ["Ir", "2d", "1/3", "2/3", 0.0036], ["I", "2d", "1/3", "2/3", 0.6479]], "relaxed_in": "r²SCAN+rVV10", "starting_structure": "a calculated one, made by putting other elements into a structure from the Materials Project or the Crystallography Open Database and relaxing it with the learned potential PET-OMat"}, "values": {"band_gap_eV": 0.0}, "ground_state": {"method": "r²SCAN+rVV10", "program": "dft", "energy_above_hull_meV_per_atom": 18, "band_gap_eV": 0.0, "band_gap_with_spin_orbit_eV": 0.0, "magnetic_order": "antiferromagnetic", "kind_of_order_is_decided_in_this_method": false}, "notes_on_the_results": {"notes": ["The remaining notes are on the crystal's structure and ground state.", "The magnetic order is undecided, since the states that were compared may fill their orbitals differently.", "Spin–orbit coupling takes the ground state's density of states at the Fermi level from 0.38 to 0.59 per eV per atom. So large a change may come from a sharp peak, and is then unreliable."]}, "run_times": {"this_property": ["HSE06 single point with band energies (12 atoms, 36 k-points, bands at 5 k-points, spin-polarised): 11 min on 16 vCPUs (Intel Xeon).", "HSE06 single point with band energies (12 atoms, 36 k-points, bands at 5 k-points, spin-polarised): 5.4 min on 32 vCPUs (Intel Xeon).", "PBEsol+U single point, 5 runs (12 atoms, 16 k-points, spin-polarised): 26 s to 16 min each on 4 vCPUs (Intel Xeon), summing to 32 min.", "PBEsol+U search for the lowest filling of the orbitals (12 atoms, 16 k-points, spin-polarised, light settings): 2.3 min on 4 vCPUs (Intel Xeon).", "PBEsol+U single point, with its SCF unconverged (12 atoms, 16 k-points, spin-polarised): 7.3 min on 4 vCPUs (Intel Xeon).", "Together these used 8.7 vCPU-hours."]}}